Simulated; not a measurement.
{"formula": "ZnSiP", "space_group": "C2/m", "property": "lattice thermal conductivity", "of": {"temperature_K": 600}, "method": {"name": "the phonons' Boltzmann equation with three-phonon, four-phonon and isotope scattering but none by electrons, and wave-like tunnelling between branches, on forces from r²SCAN", "program": "The DFT code, phono3py 4.13 and FourPhonon 1.3, with our own scripts for the force constants", "known_error": "In our test of r²SCAN near 300 K on 44 crystals that are bonded in three dimensions, it lay typically 13% above single crystals' measured values and 50% above polycrystals', and one in ten was off by a factor of 2. None of those was a metal or a magnet, or held hydrogen."}, "notes": ["The crystal is taken as perfectly ordered, and any mixing of its elements on one kind of site, as in a solid solution, would usually lower the conductivity, and greatly if their masses differ widely.", "The conductivity is a mean over directions, for the perfect lattice as it is at 0 K, whether or not that survives to this temperature.", "The force constants were fitted to the forces in 244 randomly displaced supercells, without the long-range forces of Born charges, which need a gap.", "In r²SCAN the crystal has no gap, or one of under 0.1 eV. Heat that electrons carry, which is most of a good metal's, is left out, and so is their scattering of phonons. In our test, InAs, InSb and black phosphorus, whose calculated gaps are under 0.1 eV, came within 13% of their measured conductivities. Cu, TiC and θ-TaN came within 15% of the lattice's part in published calculations that have that scattering, but W was 4 times as high. Al was about 2 to 3.5 times as high as published even without it. TiN, HfN, TaC and NbC, which were checked for their high values, were 4 to 9 times as high as published lattice parts.", "The strongest bonds set the cubic forces' share, which says little of a loosely held atom.", "The carriers' medians are weighted by the heat that each mode carries, and that of the free path needn't be the product of the other two. These medians follow whichever modes still carry the heat, so more scattering can raise them.", "The carriers' speed along a direction is only its part that way, and the figures that name no direction are of the mean.", "Branches are counted from the lowest at each wavevector.", "The phonons' mesh has 2,142 wavevectors, and a listed mode's share of the heat is that of all its equivalent wavevectors together. The modes nearest Γ also stand for the longer waves that the mesh misses, so their shares, and those of the lowest frequencies, depend on the mesh. The four-phonon rates are sampled at random, so the lifetime and share of a mode that is scattered mostly that way can be far off.", "Tunnelling between branches is in the conductivity, and is left out of the shares of the heat and of the medians.", "The heat capacity and the diffusivity too are the vibrations' alone.", "The supercells' electrons are smeared by 0.2 eV, which weakens any anomaly that comes from the Fermi surface.", "Wavevectors q are in the reciprocal axes of the conventional cell."], "caution": "Some of these results are doubtful; see the notes after them.", "structure": {"cell": {"a": 6.875, "b": 3.97, "c": 8.817, "beta": 108}, "sites": [["Zn", "4i", 0.166, 0, 0.3631], ["Si", "4i", 0.3151, 0, 0.955], ["P", "4i", 0.1859, 0, 0.6851]], "relaxed_in": "r²SCAN", "starting_structure": "a calculated one from the Alexandria database"}, "values": {"conductivity_W_per_m_K": 5.9, "conductivity_by_axis_W_per_m_K": {"a": 7.5, "b": 8.8, "c": 1.9}, "principal_conductivities_W_per_m_K": [1.4, 7.5, 8.8], "isotopically_pure_conductivity_W_per_m_K": 6.0, "conductivity_in_100_nm_grains_W_per_m_K": 4.8, "conductivity_by_axis_within_one_100_nm_grain_W_per_m_K": {"a": 6.3, "b": 7.1, "c": 1.5}, "frequency_below_which_heat_is_carried_in_100_nm_grains_cm-1": {"50%": 132, "90%": 288}, "percent_of_heat_by_the_lowest_three_branches_in_100_nm_grains": 27, "lattice_thermal_diffusivity_mm2_per_s": 2.8, "isochoric_heat_capacity_MJ_per_m3_K": 2.09, "heat_carriers": {"median_free_path_nm": 13, "median_speed_km_per_s": 3.4, "median_lifetime_ps": 3.3, "percent_of_heat_capacity_that_carries_half_the_heat": 4.2}, "heat_carriers_along_the_best_direction": {"median_speed_km_per_s": 2.8, "median_lifetime_ps": 3.3, "percent_of_heat_capacity_that_carries_half_the_heat": 2.6}, "heat_carriers_along_the_worst_direction": {"median_speed_km_per_s": 1.6, "median_lifetime_ps": 6.4, "percent_of_heat_capacity_that_carries_half_the_heat": 0.45}, "frequency_below_which_heat_is_carried_cm-1": {"50%": 123, "90%": 266}, "percent_of_heat_by_frequency_cm-1": {"0 to 50": 21, "50 to 100": 20, "100 to 150": 22, "150 to 200": 21, "200 to 250": 5, "250 to 300": 3, "300 to 350": 3, "over 350": 5}, "percent_of_heat_by_branch": {"1": 10, "2": 16, "3": 9, "4": 5, "5": 5, "6": 11, "7 to 18": 45}, "modes_that_carry_the_most_heat": [{"branch": 2, "at": "q = (0, 1/17, 0)", "equivalent_wavevectors": 2, "frequency_cm-1": 19, "speed_km_per_s": 3.8, "lifetime_ps": 160, "percent_of_heat": 2.5}, {"branch": 2, "at": "q = (1/9, 1/17, 0)", "equivalent_wavevectors": 4, "frequency_cm-1": 29, "speed_km_per_s": 3.6, "lifetime_ps": 45, "percent_of_heat": 1.1}, {"branch": 2, "at": "q = (1/9, 0, 0)", "equivalent_wavevectors": 2, "frequency_cm-1": 20, "speed_km_per_s": 3.6, "lifetime_ps": 64, "percent_of_heat": 1.0}, {"branch": 3, "at": "q = (0, 1/17, 0)", "equivalent_wavevectors": 2, "frequency_cm-1": 34, "speed_km_per_s": 6.7, "lifetime_ps": 18, "percent_of_heat": 0.8}, {"branch": 2, "at": "q = (1/9, 2/17, −1/7)", "equivalent_wavevectors": 4, "frequency_cm-1": 40, "speed_km_per_s": 2.8, "lifetime_ps": 69, "percent_of_heat": 0.8}, {"branch": 2, "at": "q = (1/9, 1/17, −1/7)", "equivalent_wavevectors": 4, "frequency_cm-1": 28, "speed_km_per_s": 3.4, "lifetime_ps": 33, "percent_of_heat": 0.8}, {"branch": 1, "at": "q = (1/9, 0, 0)", "equivalent_wavevectors": 2, "frequency_cm-1": 18, "speed_km_per_s": 3.7, "lifetime_ps": 39, "percent_of_heat": 0.6}, {"branch": 3, "at": "q = (1/9, 0, −1/7)", "equivalent_wavevectors": 2, "frequency_cm-1": 39, "speed_km_per_s": 6.1, "lifetime_ps": 14, "percent_of_heat": 0.6}], "heat_capacity_weighted_anharmonic_linewidth_percent_of_frequency": 2.8, "that_linewidth_without_four_phonon_scattering_percent": 1.5, "cubic_forces_at_classical_thermal_displacements_percent_of_harmonic": 24, "four_phonon_percent_of_heat_carrying_phonons_scattering": 30, "tunnelling_percent_of_conductivity": 3}, "ground_state": {"method": "r²SCAN", "program": "dft", "energy_above_hull_meV_per_atom": 67, "magnetic_order": "none"}, "notes_on_the_results": {"notes": ["The direction of the lowest principal value lies 1° from the normal to a and b.", "The conductivity would be 71% higher without four-phonon scattering, and 7% lower in the relaxation-time approximation. The rise without four-phonon scattering is more than those collisions' share suggests, partly since it rests on modes with little other scattering, which are sampled coarsely.", "Our own correction for the longest sound waves, which phono3py's mesh samples poorly, gives 5% of the conductivity.", "The grains' walls are taken to scatter every phonon. The conductivity in grains includes 0.17 W/(m K) of tunnelling, which was calculated again with the walls' scattering added to the modes' widths. The values by axis within one grain include tunnelling.", "By the fitted force constants, the lowest optical mode at Γ is 35 cm⁻¹, moving the atoms mostly along b, with 67% of its kinetic energy on Zn and 33% on P; and the lowest mode of the waves that double the cell, at q = (0, 0, 1/2), is 12 cm⁻¹, moving the atoms mostly along b, with 63% of its kinetic energy on Zn and 34% on P. Under 40 cm⁻¹ the fit can be off by tens of cm⁻¹, and can hide a weak instability. A mode can be low because its atoms are heavy, so these shares needn't show which atom is held most loosely.", "In its harmonic spectrum, by frozen waves, a mode at Γ or on the zone's boundary is too soft, beside the calculation's noise, to be sure of its frequency or that it's real.", "The remaining notes are on the crystal's structure and ground state.", "The ground state's bands, in r²SCAN, touch or overlap only slightly, and that functional can close a real gap."]}, "run_times": {"this_property": ["Drawing of randomly displaced supercells: 1 s on 4 vCPUs (Intel Xeon).", "r²SCAN single point, 216 runs: from 4 s (18 atoms, 63 k-points) to 23 s (30 atoms, 72 k-points) on 16 vCPUs (AMD EPYC), summing to 33 min.", "r²SCAN single point, 32 runs (18 atoms, 48 k-points): 13 to 18 s each on 4 vCPUs (AMD EPYC), summing to 8.2 min.", "phono3py and FourPhonon, phonon Boltzmann transport with three-phonon scattering and randomly sampled four-phonon processes, after a fit of force constants to given forces (6 atoms, 2,142 three-phonon q-points): 5.0 min on 16 vCPUs (AMD EPYC).", "Together these used 11 vCPU-hours."]}}